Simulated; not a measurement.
{"formula": "Zr3Ni4As4", "space_group": "Pm", "property": "electric field gradients and quadrupole couplings", "method": {"name": "r²SCAN", "program": "our DFT code", "known_error": "In our tests on 74 crystals, 83 quadrupole couplings of various elements lay typically 10% from the measured ones, and within 25% four times in five, though small ones can be far off."}, "notes": ["The gradients are for atoms at rest. Vzz is the tensor's principal value of largest size. A coupling is the size of eQVzz/h, for the isotope's tabulated quadrupole moment Q (Stone, IAEA, INDC(NDS)-0833, 2021). A site's number counts its element's sites in the structure's order.", "The gradient at Ni1, Ni2, Ni3 and Ni4 is less sure than the known error says. In our repeats of gradients over 0.3 × 10²¹ V/m² that passed our other checks, our DFT code's and VASP's sizes differed by over a quarter at 17 of 48 sites of Ni and 12 of 44 of Ir, against 4% of all others."], "caution": "Some of these results are doubtful; see the notes after them.", "values": {"sites": {"Zr1": {"Vzz_1e21_V_per_m2": -2.59, "asymmetry": 0.86, "isotope": "91Zr", "quadrupole_coupling_size_MHz": 11.0, "highest_NQR_line_MHz": 2.98}, "Zr2": {"Vzz_1e21_V_per_m2": -3.47, "asymmetry": 0.13, "isotope": "91Zr", "quadrupole_coupling_size_MHz": 14.8, "highest_NQR_line_MHz": 4.42}, "Zr3": {"Vzz_1e21_V_per_m2": 6.14, "asymmetry": 0.99, "isotope": "91Zr", "quadrupole_coupling_size_MHz": 26.1, "highest_NQR_line_MHz": 6.92}, "Ni1": {"Vzz_1e21_V_per_m2": -1.54, "asymmetry": 0.01, "isotope": "61Ni", "quadrupole_coupling_size_MHz": 6.03, "highest_NQR_line_MHz": 3.01}, "Ni2": {"Vzz_1e21_V_per_m2": -1.22, "asymmetry": 0.55, "isotope": "61Ni", "quadrupole_coupling_size_MHz": 4.79, "highest_NQR_line_MHz": 2.51}, "Ni3": {"Vzz_1e21_V_per_m2": 1.91, "asymmetry": 0.25, "isotope": "61Ni", "quadrupole_coupling_size_MHz": 7.48, "highest_NQR_line_MHz": 3.78}, "Ni4": {"Vzz_1e21_V_per_m2": 4.02, "asymmetry": 0.34, "isotope": "61Ni", "quadrupole_coupling_size_MHz": 15.8, "highest_NQR_line_MHz": 8.02}, "As1": {"Vzz_1e21_V_per_m2": 2.94, "asymmetry": 0.55, "Vzz_axis": "at 54° to its shortest bond (to Ni)", "isotope": "75As", "quadrupole_coupling_size_MHz": 22.1, "highest_NQR_line_MHz": 11.6}, "As2": {"Vzz_1e21_V_per_m2": -14.2, "asymmetry": 0.76, "Vzz_axis": "towards a neighbouring Zr", "isotope": "75As", "quadrupole_coupling_size_MHz": 107, "highest_NQR_line_MHz": 58.5}, "As3": {"Vzz_1e21_V_per_m2": 11.7, "asymmetry": 0.06, "Vzz_axis": "towards a neighbouring Ni", "isotope": "75As", "quadrupole_coupling_size_MHz": 88.3, "highest_NQR_line_MHz": 44.2}, "As4": {"Vzz_1e21_V_per_m2": 5.67, "asymmetry": 0.11, "Vzz_axis": "at 54° to its shortest bond (to Ni)", "isotope": "75As", "quadrupole_coupling_size_MHz": 42.6, "highest_NQR_line_MHz": 21.4}}}, "structure": {"cell": {"a": 6.445, "b": 3.821, "c": 7.204, "beta": 90.36}, "sites": [["Zr", "1a", 0, 0, 0], ["Zr", "1a", 0.4917, 0, 0.8632], ["Zr", "1b", 0.5374, 0.5, 0.4844], ["Ni", "1a", 0.3983, 0, 0.2367], ["Ni", "1a", 0.8749, 0, 0.6185], ["Ni", "1b", 0.1665, 0.5, 0.734], ["Ni", "1b", 0.6567, 0.5, 0.1164], ["As", "1a", 0.24, 0, 0.5464], ["As", "1a", 0.7772, 0, 0.3013], ["As", "1b", 0.2808, 0.5, 0.0742], ["As", "1b", 0.7891, 0.5, 0.7972]], "relaxed_in": "r²SCAN", "starting_structure": "a calculated one from the Open Quantum Materials Database"}, "ground_state": {"method": "r²SCAN", "program": "our DFT code", "energy_above_hull_meV_per_atom": 40, "magnetic_order": "none"}, "notes_on_the_results": {"notes": ["By Löwdin's projections, As2's p orbital along the axis of Vzz holds 1.37 electrons, and the two across it 1.26 each on average; As3's p orbital along the axis of Vzz holds 1.24 electrons, and the two across it 1.33 each on average; As4's p orbital along the axis of Vzz holds 1.31 electrons, and the two across it 1.32 each on average. These counts move charge from anions to cations, so they compare only between sites with like neighbours, and to about 0.03 electron. In our tests an imbalance of under 0.2 electron followed the gradient poorly.", "At Zr1, Zr2, Zr3, Ni1, Ni2, Ni3 and Ni4, a coarser mesh of k-points may change the gradient by up to a quarter, or by 0.04 × 10²¹ V/m² where it is small.", "Where the asymmetry is near 1, Vzz's sign and axis say little."]}, "run_times": {"this_property": ["Our DFT code, r²SCAN single point with electric field gradients, 2 runs (11 atoms): 22 s (500 k-points) and 49 s (1,008 k-points) on 16 vCPUs (AMD EPYC).", "Our DFT code, r²SCAN single point (11 atoms, 500 k-points): 33 s on 16 vCPUs (AMD EPYC).", "Together these used 28 vCPU-minutes."]}}